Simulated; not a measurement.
{"formula": "Y2Pd3Au4", "space_group": "C2/m", "property": "Bader charges", "method": {"name": "r²SCAN, with Bader's analysis of the density", "program": "our DFT code", "known_error": "In our tests on over 100 crystals, our DFT code's and VASP's mean charges of an element differed by 0.01 e in the median, and by about 0.3 e at most, in perchlorates, where our DFT code's match a calculation with all the electrons."}, "notes": ["Sites are numbered by element in the order of the structure's list, and are given only where an element's atoms differ by 0.05 e or more.", "A Bader charge is not an oxidation state: in a salt it's usually smaller, and in an alloy it also counts how the atoms share the space.", "Our own script averages the atoms' charges, and gives any maximum of the density on a bond between two like atoms of a non-metal or metalloid to those atoms.", "Electrons between the atoms, as in an electride, count as an atom's unless the density has a maximum there.", "The values leave out spin–orbit coupling."], "structure": {"cell": {"a": 9.602, "b": 4.225, "c": 8.776, "beta": 111.71}, "sites": [["Y", "4i", 0.3259, 0, 0.7673], ["Pd", "2a", 0, 0, 0], ["Pd", "4i", 0.341, 0, 0.4456], ["Au", "4i", 0.0102, 0, 0.3394], ["Au", "4i", 0.3358, 0, 0.1121]], "relaxed_in": "r²SCAN", "starting_structure": "a calculated one from the Alexandria database"}, "values": {"mean_charges_e": {"Y": 1.8, "Pd": -0.41, "Au": -0.59}, "charges_of_unlike_sites_e": {"Au1": -0.54, "Au2": -0.64}, "mean_basin_volumes_Å3": {"Y": 13.4, "Pd": 18.3, "Au": 20.9}}, "ground_state": {"method": "r²SCAN", "program": "our DFT code", "energy_above_hull_meV_per_atom": 42, "magnetic_order": "none"}, "run_times": {"this_property": ["Our DFT code, r²SCAN single point with Bader charges (9 atoms, 576 k-points): 15 s on 16 vCPUs (AMD EPYC)."]}}